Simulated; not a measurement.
{"formula": "NpIr5P2", "space_group": "Immm", "property": "relaxed structure and formation energy", "method": {"name": "r²SCAN", "program": "dft", "known_error": "On compounds of Pa to Cm in our tests, with or without rVV10, it missed over 50 measured formation enthalpies by 0.07 to 0.08 eV per atom and 147 volumes by 2.2% on average."}, "notes": ["A learned potential took the relaxation's first steps, and DFT finished it. No distortion of lower symmetry was looked for, except any that an order of spins or orbitals brings, so the crystal may be unstable against one.", "The values with spin–orbit coupling rest on a further run, with no atom moved and the spins started along c. All the others leave it out. With Pa to Cm we haven't tested the coupling's effect on the formation energy against measurement, and it can differ much between functionals and between programs.", "The hull is built from a list of measured and predicted phases of these elements, in the same method. Most of those were relaxed by a learned potential and then loosely by DFT, which in a few left the potential's cell as it was.", "In our tests the cohesive energies of 22 transition metals missed by 0.4 eV per atom on average, and a compound carries its elements' errors in proportion.", "In our tests the cohesive energies of Th to Cm missed by up to 1 eV per atom.", "The states at the Fermi level are averaged over about 0.1 eV.", "A label such as Ir1 counts that element's sites, in the structure's order.", "Our list of phases has no other structure of this formula, so none was compared.", "A partly filled 5f shell has several states in r²SCAN, and a calculation can end in one that is up to 0.1 eV per atom above the lowest, with another gap and another ranking of the magnetic orders. In our tests, r²SCAN's volumes for metals with moments on uranium, plutonium or americium ran from 6% too small to 15% too large.", "The moments on neptunium are the spins alone, without the orbital moment, which opposes the spin and is usually as large or larger. The real moments on neptunium, and their order, may be quite different, and in many such metals they vanish.", "Neptunium has no stable isotope, so this crystal is radioactive.", "r²SCAN can give a metal moments that are too large, or that the real one lacks, and can choose the wrong order."], "structure": {"cell": {"a": 3.921, "b": 6.801, "c": 9.288}, "sites": [["Np", "2a", 0, 0, 0], ["Ir", "2d", 0.5, 0, 0.5], ["Ir", "8l", 0, 0.2071, 0.3552], ["P", "4j", 0.5, 0, 0.252]], "relaxed_in": "r²SCAN", "before_relaxation": {"source": "a calculated one from the Alexandria database", "space_group": "Immm", "cell": {"a": 3.936, "b": 6.882, "c": 9.283}, "sites": [["Np", "2a", 0, 0, 0], ["Ir", "2d", 0.5, 0, 0.5], ["Ir", "8l", 0, 0.2059, 0.3553], ["P", "4j", 0.5, 0, 0.2495]]}}, "values": {"formation_energy_eV_per_atom": -0.704, "energy_above_hull_meV_per_atom": 0, "cohesive_energy_eV_per_atom": 6.55, "band_gap_eV": 0.0, "states_at_fermi_level_per_eV_per_atom": 0.28, "unenhanced_sommerfeld_coefficient_mJ_per_K2_per_mol_of_atoms": 0.65, "density_g_per_cm3": 16.89, "volume_Å3_per_atom": 15.48, "magnetic_order": "antiferromagnetic", "kind_of_order_is_decided_in_this_method": true, "net_moment_μB_per_formula_unit": 0.0, "formation_energy_with_spin_orbit_eV_per_atom": -0.681, "band_gap_with_spin_orbit_eV": 0.0, "states_at_fermi_level_with_spin_orbit_per_eV_per_atom": 0.29, "dimensions_of_bonding": 3, "is_polar": false, "nearest_neighbours_Å": {"Ir–P": 2.23, "Np–P": 3.05}, "neighbours": {"Np": "4 P at 3.05 Å and 10 Ir (8 at 3.10 and 2 at 3.40 Å)", "Ir1": "2 P at 2.30 Å (180° apart), 8 Ir at 2.76 Å and 2 Np at 3.40 Å", "Ir2": "3 P (1 at 2.23 and 2 at 2.60 Å), 6 Ir at 2.69 to 2.83 Å and 2 Np at 3.10 Å", "P": "7 Ir (2 at 2.23, 1 at 2.30 and 4 at 2.60 Å) and 2 Np at 3.05 Å"}, "shortest_distances_of_other_pairs_Å": {"Np–Np": 3.92}, "lowest_mixture_of_other_formulas": [{"formula": "NpIr3P", "space_group": "I4mm", "share_of_atoms": 0.625, "formation_energy_eV_per_atom": -0.827, "structure_is_by_analogy": true}, {"formula": "Ir2P", "space_group": "Fm-3m", "share_of_atoms": 0.375, "formation_energy_eV_per_atom": -0.475, "structure_is_from": "the Materials Project"}], "energy_above_that_mixture_meV_per_atom": -9}, "notes_on_the_results": {"notes": ["Through its 4 P, Np shares edges with 2 Np and 4 Ir, and corners with 20 Ir. Through its 2 P, Ir1 shares corners with 4 Np and 12 Ir (Ir–P–Ir 68 to 117°). Through its 3 P, Ir2 shares edges with 1 Np and 3 Ir, and corners with 4 Np and 12 Ir (Ir–P–Ir 68 to 137°).", "The formation energy is relative to α-Np, fcc Ir and black P (measured enthalpies usually start from red P or else from white P, which lies higher).", "The relaxed crystal is itself among the listed phases, one from Alexandria.", "Its electrons could fill whole bands, but these overlap the next by at least 1.28 eV. DFT can miss strong correlation in the 5f bands of neptunium, so the real states at the Fermi level may be quite different."]}, "run_times": {"relaxation_and_ground_state": ["The learned potential PET-OMat, first guess at the structure, which DFT may not use (8 atoms): 11 s on 4 vCPUs (AMD EPYC).", "r²SCAN single point, 4 runs (8 atoms, spin-polarised): from 73 s (80 k-points) to 2.4 min (324 k-points, light settings) on 4 vCPUs (Intel Xeon), summing to 7.1 min.", "r²SCAN single point, 6 runs (spin-polarised): from 21 s (16 atoms, 144 k-points, light settings) to 2.0 min (16 atoms, 162 k-points, light settings) on 16 vCPUs, summing to 7.1 min.", "r²SCAN relaxation, 2 runs (spin-polarised): 48 s (8 atoms, 288 k-points, 5 steps) and 3.4 min (16 atoms, 360 k-points, 4 steps) on 16 vCPUs.", "r²SCAN single point with band energies (16 atoms, 360 k-points, bands at 186 k-points, spin-polarised): 3.1 min on 16 vCPUs (Intel Xeon).", "r²SCAN single point with density of states (16 atoms, 108 k-points, 864-point k-mesh for the density of states, spin-polarised): 67 s on 16 vCPUs (Intel Xeon).", "r²SCAN+SOC single point with density of states (16 atoms, 108 k-points, 864-point k-mesh for the density of states): 18 min on 16 vCPUs (Intel Xeon).", "Together these used 9.4 vCPU-hours."]}}